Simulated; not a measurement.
{"formula": "Bi2SnSe4", "space_group": "R-3m", "property": "infrared spectrum", "method": {"name": "r²SCAN+rVV10, from the harmonic vibrations at Γ and the Born charges, with the response to a field in r²SCAN", "program": "dft", "known_error": "In our tests of r²SCAN on 200 measured infrared and Raman lines of 41 crystals, half of the frequencies were within 1.6% and nine in ten within 7%, soft ones worst, but no intensity was compared with a measurement."}, "notes": ["By symmetry, the optical modes are 3A1g + 3Eg, seen in Raman spectra alone; and 3A2u + 3Eu, seen in infrared spectra alone.", "Only a few kinds of bond are examined in naming a mode's motion, so it may also stretch others.", "The lines are at their harmonic, transverse frequencies. Stability away from Γ wasn't calculated. Intensities are areas, averaged over directions and for a mole of the formula as it's written. A relative one has the largest as 100, and is null where symmetry forbids the line. Brackets give the direction of the field that is absorbed. Only the main shares of the kinetic energy are given.", "The remaining notes are on the crystal's structure and ground state.", "The ground state's two gaps alone don't show whether spin–orbit coupling has inverted the bands.", "Without spin–orbit coupling, the gap in r²SCAN+rVV10 of a compound of Pb, Bi or Po can be far wider than the real one, as it is in PbTe and Bi₂Te₃.", "With spin–orbit coupling a gap in r²SCAN+rVV10 is usually too narrow, unless the bands are inverted, so it needn't be nearer the real one than the gap without."], "caution": "Some of these results are doubtful; see the notes after them.", "values": {"infrared_active_lines": 6, "strongest_line_cm-1": 61, "its_intensity_km_per_mol": 3525, "total_intensity_km_per_mol": 4166, "highest_polar_longitudinal_frequency_cm-1": 175, "lines": [{"frequency_cm-1": 30, "symmetry": "Eg", "relative_intensity": null, "raman_active": true, "kinetic_energy": "Bi 82%, Se 18%"}, {"frequency_cm-1": 53, "symmetry": "A1g", "relative_intensity": null, "raman_active": true, "kinetic_energy": "Bi 67%, Se 33%"}, {"frequency_cm-1": 56, "symmetry": "Eu (⊥ c)", "relative_intensity": 0, "raman_active": false, "kinetic_energy": "Sn 64%, Bi 25%"}, {"frequency_cm-1": 61, "symmetry": "Eu (⊥ c)", "relative_intensity": 100, "raman_active": false, "kinetic_energy": "Se 63%, Sn 19%, Bi 18%", "motion": "stretches Bi–Se"}, {"frequency_cm-1": 99, "symmetry": "A2u (∥ c)", "relative_intensity": 0, "raman_active": false, "kinetic_energy": "Se 42%, Sn 38%, Bi 20%"}, {"frequency_cm-1": 111, "symmetry": "Eg", "relative_intensity": null, "raman_active": true, "kinetic_energy": "Se 88%", "motion": "stretches Bi–Se"}, {"frequency_cm-1": 133, "symmetry": "Eu (⊥ c)", "relative_intensity": 5, "raman_active": false, "kinetic_energy": "Se 89%", "motion": "stretches Bi–Se"}, {"frequency_cm-1": 137, "symmetry": "Eg", "relative_intensity": null, "raman_active": true, "kinetic_energy": "Se 93%", "motion": "stretches Bi–Se"}, {"frequency_cm-1": 140, "symmetry": "A2u (∥ c)", "relative_intensity": 12, "raman_active": false, "kinetic_energy": "Se 55%, Sn 38%"}, {"frequency_cm-1": 151, "symmetry": "A1g", "relative_intensity": null, "raman_active": true, "kinetic_energy": "Se 99%", "motion": "stretches Bi–Se"}, {"frequency_cm-1": 174, "symmetry": "A2u (∥ c)", "relative_intensity": 0, "raman_active": false, "kinetic_energy": "Se 66%, Bi 24%"}, {"frequency_cm-1": 179, "symmetry": "A1g", "relative_intensity": null, "raman_active": true, "kinetic_energy": "Se 67%, Bi 33%", "motion": "stretches Bi–Se"}]}, "structure": {"cell": {"a": 4.168, "c": 39.7}, "sites": [["Bi", "6c", 0, 0, 0.4265], ["Sn", "3a", 0, 0, 0], ["Se", "6c", 0, 0, 0.1318], ["Se", "6c", 0, 0, 0.2892]], "relaxed_in": "r²SCAN+rVV10", "starting_structure": "a calculated one, made by putting other elements into a structure from the Materials Project or the Crystallography Open Database and relaxing it with the learned potential PET-OMat"}, "ground_state": {"method": "r²SCAN+rVV10", "program": "dft", "energy_above_hull_meV_per_atom": 10, "magnetic_order": "none"}, "notes_on_the_results": {"notes": ["The Born charges, as means over directions and each element's atoms, are 5.64 for Bi, 4.58 for Sn and −3.96 for Se. A line's dipole needn't follow from the mean Born charges, since their principal values run from 2.89 to 7.01 for Bi, from 3.11 to 5.31 for Sn and from −5.12 to −1.06 for Se.", "Spin–orbit coupling more than halves the gap in r²SCAN+rVV10, so these values, which leave it out, may be far off."]}, "run_times": {"this_property": ["r²SCAN+rVV10 finite-difference Γ-point phonons with their ground state (7 atoms, 196 k-points): 32 s on 16 vCPUs (AMD EPYC).", "r²SCAN DFPT permittivity and Born charges with their ground state (7 atoms, 196 k-points, 392-point k-mesh for the density and further k-points of its own for the field's response): 81 s on 16 vCPUs (AMD EPYC).", "Together these used 30 vCPU-minutes."]}}